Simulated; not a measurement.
{"material": "amorphous Hf₆₀Y₄₀ oxide", "nominal_atomic_percent": {"Hf": 21.43, "O": 64.29, "Y": 14.29}, "how_its_cells_were_made": "The learned potential PET-MAD-S 1.6 cooled 6 melts of about 98 atoms (starting temperature 4200 to 4500 K) at 93 to 890 K/ps, with its pressure corrected to DFT's, to 45% of their starting temperature, and then to 300 K in a few ps. VASP, in r²SCAN+rVV10 without spin, then relaxed each glass's atoms and volume at 0 K. Springs kept the hot anions from pairing. So fast a quench leaves more disorder than a real glass has, and the composition may really crystallise or unmix.", "cell": "Number 2 of 6. One cell's values scatter about the glass's.", "atoms_in_the_cell": {"Hf": 21, "O": 63, "Y": 14}, "structure": {"method": "A learned potential's quench, last relaxed in r²SCAN+rVV10 by our DFT code.", "cubic_cell_side_angstrom": 10.812, "positions_angstrom": {"Hf": [[5.33, 1.98, 1.89], [0.52, 6.37, 8.75], [0.63, 8.74, 6.27], [7.18, 10.0, 2.26], [1.85, 7.95, 2.72], [5.37, 3.81, 4.43], [7.45, 2.97, 6.91], [8.86, 8.35, 4.35], [2.58, 1.37, 10.77], [5.46, 7.58, 4.85], [4.61, 2.98, 8.56], [8.43, 2.64, 2.98], [10.74, 3.12, 8.18], [2.17, 3.24, 3.02], [4.72, 6.69, 8.26], [2.59, 8.62, 9.99], [2.61, 2.28, 6.03], [4.9, 8.08, 1.65], [3.57, 9.99, 7.1], [10.78, 5.6, 3.01], [5.6, 10.18, 9.94]], "O": [[9.19, 3.61, 9.54], [6.56, 7.22, 8.69], [3.97, 3.74, 2.27], [0.84, 4.7, 9.72], [0.77, 4.29, 4.33], [1.56, 9.84, 2.59], [5.48, 3.27, 6.4], [7.65, 9.92, 4.33], [6.62, 2.56, 8.75], [9.79, 7.46, 6.08], [4.09, 0.77, 9.18], [0.95, 1.68, 6.9], [3.28, 3.9, 4.83], [7.52, 3.57, 4.71], [6.26, 0.86, 0.38], [7.28, 7.7, 5.7], [10.43, 9.59, 4.69], [0.26, 4.96, 7.15], [4.88, 1.84, 3.91], [5.17, 4.89, 9.08], [3.54, 1.1, 1.69], [5.31, 6.24, 1.03], [0.92, 2.02, 9.71], [2.94, 3.61, 7.52], [9.35, 6.89, 8.9], [1.19, 2.08, 1.54], [8.99, 6.33, 3.78], [3.81, 8.05, 3.47], [2.87, 7.38, 1.09], [4.29, 6.61, 6.33], [3.76, 3.07, 10.42], [6.59, 7.89, 3.0], [7.72, 4.97, 7.28], [4.1, 9.38, 0.31], [2.03, 1.6, 4.21], [9.48, 3.1, 6.45], [9.55, 1.37, 8.29], [4.04, 1.0, 6.45], [5.25, 10.13, 2.82], [2.33, 9.68, 5.54], [7.65, 1.07, 6.28], [9.06, 9.16, 2.31], [6.57, 3.6, 2.26], [7.2, 10.16, 8.81], [0.64, 7.99, 10.0], [0.15, 7.25, 1.87], [5.63, 5.71, 4.07], [1.43, 4.76, 1.76], [3.02, 6.62, 9.41], [9.58, 10.33, 10.73], [9.78, 1.44, 3.76], [1.55, 7.18, 7.19], [9.44, 4.28, 2.27], [5.03, 9.4, 5.8], [6.58, 8.98, 0.59], [7.07, 1.15, 2.86], [1.72, 10.39, 10.68], [10.05, 9.74, 7.33], [4.35, 8.81, 8.62], [9.12, 1.9, 1.14], [1.88, 9.58, 8.13], [8.29, 6.24, 0.54], [1.21, 6.9, 4.33]], "Y": [[8.14, 8.39, 7.67], [9.8, 0.84, 5.92], [0.17, 10.7, 9.09], [3.26, 10.67, 3.62], [9.5, 8.05, 0.34], [2.11, 5.53, 5.87], [3.46, 5.18, 0.41], [10.57, 0.24, 2.02], [6.11, 0.39, 5.06], [9.23, 5.27, 5.85], [8.19, 1.35, 9.97], [7.62, 5.38, 9.44], [7.2, 5.76, 2.31], [10.64, 3.52, 0.48]]}}, "density": {"method": "The volume that VASP's r²SCAN+rVV10 gave after the learned potential's quench.", "known_error": "It was 4% from the measured density (root mean square) in 45 oxide glasses and dense films.", "g_per_cm3": 7.88}, "thermal_conductivity": {"method": "Calculated by the harmonic theory of Allen and Feldman, in r²SCAN+rVV10 without spin, by our plane-wave PAW DFT code. That relaxed the cell's atoms again at its volume, to 0.003 eV/Å, and found its force constants by perturbation theory, at 500 eV and Γ. They were interpolated to 4×4×4 wavevectors, with the long-ranged forces of the Born charges. A mode's diffusivity sums its couplings to the others by the heat flux, and we gave that sum's delta function a Gaussian's standard deviation of 1.1 meV, which is four spacings of the lower half of the modes. The modes have Bose–Einstein statistics, and the structure is frozen at every temperature. Anharmonicity, the long free paths of sound waves, any electrons' heat and a film's interfaces are left out.", "known_error": "It usually reads low, and it failed its check on films. For about 55 bulk oxide glasses at room temperature, it gave a median 0.8 of the measured value, and 0.65 to 1.1 for eight in ten. About a quarter of those were measured as diffusivities, which we multiplied by our own heat capacities. For 19 oxide and nitride films the median was 0.8 too, but that range was 0.5 to 1.6, and it predicted the changes between one laboratory's films no better than assuming none. In–Zn and In–Ga–Zn oxides read 0.45 to 0.75, and no oxide of Hf or Zr could be checked. Other temperatures are nearly unchecked, and the cold values can be much lower still, as Si₃N₄'s was at 100 K.", "cautions": ["Some of these results are doubtful; see the notes after them."], "at_300_k_w_per_m_k": 0.847, "along_x_y_and_z_at_300_k_w_per_m_k": [0.841, 0.844, 0.854], "by_temperature_w_per_m_k": {"100 K": 0.436, "150 K": 0.594, "200 K": 0.709, "250 K": 0.79, "300 K": 0.847, "400 K": 0.916, "500 K": 0.954, "600 K": 0.976}, "notes_on_the_results": {"cautions": ["In this cell, some interpolated modes away from Γ are imaginary, and are left out."]}}, "dielectric_response": {"method": "Perturbation theory in r²SCAN+rVV10 by our DFT code, on a shifted 2×2×2 mesh, with the ions' part from the harmonic modes at Γ. One soft mode can dominate that part in a cell.", "known_error": "These weren't themselves checked against measurements. In 356 oxide cells both constants were a median 2% above those of a method in VASP, whose static constant erred by about 25% against measured oxides. That one was 1.6 to 1.8 times too high for five of nine films with much La or Zr, and only 0.4 to 0.6 of the four highest measured constants, those of Nb₂O₅, SrTa₂O₆, LaLuO₃ and a bismuth borate.", "electronic_dielectric_constant": 4.21, "static_dielectric_constant": 27.9, "mean_born_charges_e": {"Hf": 4.8, "O": -2.47, "Y": 3.91}}, "notes_on_the_results": {"remarks": ["3 of the 6 melts showed Bragg peaks at first, and ended amorphous only when cooled again, faster."]}, "run_times": ["r²SCAN+rVV10 relaxation, perturbation theory with a field and Allen–Feldman sums in our DFT code (98 atoms): 749 s on 16 vCPUs (AMD EPYC)."]}